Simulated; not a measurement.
{"material": "amorphous As₂₇Ge₂₂Te₅₁", "nominal_atomic_percent": {"As": 27.0, "Ge": 22.0, "Te": 51.0}, "how_its_cells_were_made": "A learned potential (a NEP) cooled 6 melts of about 99 atoms (starting temperature 1200 K) at 0.7 K/ps, under 0.3 GPa, and another, PET-MAD, annealed them. VASP, in r²SCAN+rVV10 without spin, then relaxed each glass's atoms and volume at 0 K. The melts were cooled under a load, which was chosen to bring six trial glasses near their measured densities. So fast a quench leaves more disorder than a real glass has, and the composition may really crystallise or unmix.", "cell": "Number 2 of 6. One cell's values scatter about the glass's.", "atoms_in_the_cell": {"As": 26, "Ge": 22, "Te": 50}, "structure": {"method": "A learned potential's quench, last relaxed in r²SCAN+rVV10 by our DFT code.", "cubic_cell_side_angstrom": 14.519, "positions_angstrom": {"As": [[11.37, 0.12, 13.04], [9.17, 5.84, 11.1], [1.3, 9.21, 1.14], [9.74, 8.61, 12.63], [4.13, 6.6, 2.84], [10.6, 10.71, 13.61], [4.0, 6.84, 13.3], [5.09, 12.48, 5.33], [9.57, 1.85, 13.08], [0.41, 3.14, 6.85], [5.22, 10.94, 2.0], [4.39, 8.1, 0.88], [9.31, 12.53, 12.62], [12.21, 0.42, 10.72], [6.52, 7.15, 3.38], [6.81, 7.41, 0.96], [10.97, 5.16, 14.26], [12.58, 9.71, 3.67], [4.81, 13.82, 7.4], [7.73, 6.08, 9.08], [10.34, 1.62, 3.84], [0.71, 9.87, 13.33], [8.93, 3.23, 2.52], [9.66, 5.28, 3.76], [9.74, 9.23, 10.23], [6.93, 12.46, 13.24]], "Ge": [[10.38, 10.45, 7.02], [0.29, 5.07, 12.79], [0.96, 11.24, 5.98], [7.14, 9.84, 0.83], [14.41, 0.3, 1.16], [11.65, 3.91, 6.59], [4.11, 3.09, 7.91], [13.1, 1.67, 13.98], [8.82, 12.6, 3.8], [9.11, 11.63, 10.35], [9.59, 6.35, 7.51], [5.72, 9.44, 3.93], [3.13, 2.3, 2.2], [13.63, 11.58, 9.69], [0.89, 2.32, 4.53], [6.26, 3.0, 11.28], [14.44, 10.89, 2.41], [13.98, 9.27, 5.66], [2.16, 8.11, 12.24], [13.03, 6.44, 13.86], [6.43, 13.63, 11.08], [1.95, 8.09, 8.18]], "Te": [[11.56, 11.82, 4.94], [14.4, 13.73, 11.49], [10.25, 14.27, 1.92], [12.77, 1.62, 7.08], [0.06, 2.59, 12.02], [7.52, 4.79, 12.8], [0.62, 6.97, 5.89], [7.07, 10.73, 5.78], [8.96, 0.23, 5.56], [3.39, 1.41, 4.67], [2.51, 11.76, 13.07], [9.58, 8.16, 5.66], [6.62, 9.86, 12.81], [3.79, 9.17, 10.51], [10.19, 6.82, 1.63], [2.38, 11.55, 10.16], [9.05, 3.9, 6.56], [5.34, 3.61, 1.47], [4.06, 0.12, 11.24], [1.97, 1.63, 8.33], [8.33, 1.1, 10.84], [2.67, 4.7, 13.87], [3.37, 8.48, 4.61], [12.3, 8.01, 11.91], [5.18, 1.66, 13.36], [0.84, 6.46, 10.66], [1.28, 4.07, 2.62], [12.26, 5.17, 4.42], [12.17, 3.36, 1.22], [6.05, 13.35, 2.94], [0.16, 13.05, 7.67], [13.65, 0.6, 3.66], [3.59, 4.5, 5.75], [12.68, 9.29, 7.9], [7.32, 8.62, 9.39], [9.54, 10.63, 1.5], [6.7, 3.09, 3.86], [12.07, 5.64, 8.64], [10.75, 3.85, 10.38], [8.01, 0.68, 0.42], [3.1, 10.45, 7.24], [4.25, 6.77, 7.43], [1.78, 12.18, 3.73], [2.46, 0.28, 0.65], [6.17, 1.51, 7.58], [4.58, 4.94, 9.69], [6.85, 12.34, 8.86], [14.13, 7.26, 1.59], [13.39, 12.47, 0.6], [11.13, 12.91, 9.18]]}}, "density": {"method": "The volume that VASP's r²SCAN+rVV10 gave after the learned potential's quench.", "known_error": "It was about 4% under the measured density in 32 chalcogenide glasses and films.", "g_per_cm3": 5.38}, "thermal_conductivity": {"method": "Calculated by the harmonic theory of Allen and Feldman, in r²SCAN+rVV10 without spin, by our plane-wave PAW DFT code. That relaxed the cell's atoms again at its volume, to 0.003 eV/Å, and found its force constants by perturbation theory, at 300 eV and Γ. They were interpolated to 4×4×4 wavevectors. The long-ranged forces of the Born charges are left out in this cell, where the filled and empty levels at that k-point, which may be a defect's, lie within 0.5 eV, and the levels there are smeared by 0.05 eV. A mode's diffusivity sums its couplings to the others by the heat flux, and we gave that sum's delta function a Gaussian's standard deviation of 0.33 meV, which is four spacings of the lower half of the modes. The modes have Bose–Einstein statistics, and the structure is frozen at every temperature. Anharmonicity, the long free paths of sound waves, any electrons' heat and a film's interfaces are left out.", "known_error": "It usually reads low, and it failed its check on changes. For about 35 chalcogenide glasses and films at room temperature, it gave a median of about 0.75 of the measured value, and 0.6 to 1.15 for eight in ten. Most bulk selenides read about 0.7, as did Ge₂Sb₂Te₅, the best-measured film, while one laboratory's films and two Te-rich glasses mostly read high. It followed the changes among bulk Ge–Ga–Se glasses, but among like tellurides it did worse than assuming none. Other temperatures are unchecked, and many such glasses soften or crystallise below 600 K.", "at_300_k_w_per_m_k": 0.137, "along_x_y_and_z_at_300_k_w_per_m_k": [0.135, 0.136, 0.139], "by_temperature_w_per_m_k": {"100 K": 0.128, "150 K": 0.133, "200 K": 0.135, "250 K": 0.136, "300 K": 0.137, "400 K": 0.137, "500 K": 0.138, "600 K": 0.138}}, "run_times": ["r²SCAN+rVV10 relaxation, perturbation theory and Allen–Feldman sums in our DFT code (98 atoms): 960 s on 16 vCPUs (AMD EPYC)."]}